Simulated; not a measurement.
{"formula": "GaAl3N4", "space_group": "Cm", "property": "point defect", "of": {"defect": "interstitial H"}, "method": {"name": "HSE06 supercell at one k-point, with the atoms held where r²SCAN left them after a search in PBEsol, and corrected for its size", "program": "VASP 6.6.1, with our DFT code for the band gap and the permittivities, and pydefect 0.10.1 for the correction", "known_error": "Hydrogen's levels were 0.09 eV from measured ones on average in eight semiconductors, though in wide gaps it came out deep where a shallow state is also seen."}, "notes": ["Charges from +1 to −1 were calculated, in a supercell of 64 atoms whose images lie 9.7 Å apart. There, at one mean-value k-point, away from Γ, VASP relaxed eleven defect structures with PBEsol, and then, with r²SCAN, the best at each charge that the defect held. A relaxation stops, often at its first step in the second functional, once it is predicted to gain under 4 meV more in the first or 8 meV in the second, and that gain is counted. One that runs out of steps may have up to 50 meV left. The size correction (after Kumagai and Oba) uses a static permittivity of 8.1 to 9.4 by axis.", "Only its likeliest places were calculated, so a lower one may have been missed. Only the nearest neighbours are listed, so longer bonds may be left out.", "The remaining notes are on the crystal's structure and ground state.", "The gap in r²SCAN is typically 20 to 30% too narrow, by our tests."], "caution": "Some of these results are doubtful; see the notes after them.", "structure": {"cell": {"a": 11.437, "b": 3.125, "c": 5.41, "beta": 118.23}, "sites": [["Ga", "2a", 0, 0, 0], ["Al", "2a", 0.2479, 0, 0.5825], ["Al", "2a", 0.4992, 0, 0.4999], ["Al", "2a", 0.7503, 0, 0.0836], ["N", "2a", 0.1937, 0, 0.1936], ["N", "2a", 0.4357, 0, 0.7633], ["N", "2a", 0.6886, 0, 0.6899], ["N", "2a", 0.9389, 0, 0.2791]], "relaxed_in": "r²SCAN", "starting_structure": "an ordered model of a disordered alloy, made by putting other elements into a structure from the Materials Project or the Crystallography Open Database and relaxing it with the learned potential PET-OMat"}, "values": {"host_band_gap_eV": 4.89, "stable_charges": [1, -1], "transition_levels": [{"charges": "+1/-1", "above_valence_band_eV": 2.97, "below_conduction_band_eV": 1.91}]}, "ground_state": {"method": "r²SCAN", "program": "our DFT code", "energy_above_hull_meV_per_atom": 5, "magnetic_order": "none"}, "notes_on_the_results": {"notes": ["VASP then ran HSE06 on three of the defect's structures and on the perfect cell, with the atoms held. Those are the states that were stable in r²SCAN or might become so, and the hybrid hasn't tested any other charge. The valence-band top is the perfect cell's highest level, moved by r²SCAN's step from its k-point to the true top, and the gap of 4.9 eV is HSE06's by our DFT code.", "As the Fermi level rises through the gap, the defect's charge goes from +1 to −1. (+1/−1) lies 2.97 eV above the valence-band top and 1.91 eV below the conduction-band bottom. It takes more than one electron at once (negative U), and there the charge 0 lies 0.85 eV higher.", "Counting from the valence-band top, the study from r²SCAN's energies, in the same gap, has (+1/−1) at 2.97 eV.", "At a charge of +1, it has 1 N at 1.04 Å. At a charge of −1, it has 3 Al at 1.75 Å.", "HSE06 often makes so wide a gap too narrow, by a few tenths of an eV or, in the widest, by over 2 eV, so levels may lie further from one edge or both than is given, and one just inside the true gap may be missed.", "Another form of this crystal is 3 meV per atom lower, so this one may be unstable to a distortion that this supercell can't hold."]}, "run_times": {"this_property": ["Our DFT code, r²SCAN single point (8 atoms, 120 k-points): 4 s on 4 vCPUs (Intel Xeon 6975P-C).", "Our DFT code, HSE06 single point (8 atoms, 72 k-points): 10 s on 16 vCPUs (AMD EPYC).", "Our DFT code, r²SCAN single point with band energies (8 atoms, 243 k-points, bands at 4 k-points): 7 s on 4 vCPUs (AMD EPYC 9R45).", "Our DFT code, r²SCAN DFPT Γ-point phonons, permittivity and Born charges with their ground state (8 atoms, 120 k-points, further k-points of its own for the field's response): 43 s on 4 vCPUs (Intel Xeon Platinum 8488C).", "pydefect, finite-size charge corrections, 13 runs: 2 to 3 s each on 4 vCPUs, summing to 27 s.", "Its runs, timed or not, include those on the perfect crystal, and the semilocal search for the defect's structures."]}}